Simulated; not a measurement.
{"formula": "Y2CoSi3", "space_group": "P6/mmm", "property": "relaxed structure and formation energy", "method": {"name": "r²SCAN", "program": "dft", "known_error": "On alloys and other crystals with few anions or none in our tests, it missed measured formation enthalpies by 0.05 eV per atom and volumes by 1.5% on average. Its competing phases and elements may have used any of our builds. Put on one zero, their energies agreed within 0.13 meV per atom in nine of ten, but about one magnetic run in fifty ended in another state."}, "notes": ["A learned potential took the relaxation's first steps, and DFT finished it. No distortion of lower symmetry was looked for, except any that an order of spins or orbitals brings, so the crystal may be unstable against one.", "The hull is built from a list of measured and predicted phases of these elements, in the same method. Most of those were relaxed by a learned potential and then loosely by DFT, which in a few left the potential's cell as it was.", "In our tests the cohesive energies of 22 transition metals missed by 0.4 eV per atom on average, and a compound carries its elements' errors in proportion.", "The states at the Fermi level are averaged over about 0.1 eV.", "A label such as Y1 counts that element's sites, in the structure's order.", "The formation energy is relative to hcp Y (ferromagnetic in r²SCAN, unlike the real metal; the moments lower that metal by about 40 meV per Y atom), ferromagnetic fcc Co (lower in r²SCAN than its usual form) and diamond Si.", "Our list of phases has no other structure of this formula, so none was compared.", "r²SCAN puts the magnetic metals Cr, Fe and Co too low in energy beside many of their compounds, so one that has been made can seem unstable, most of all where that element is among its competing phases. In our tests, the formation energies of CoSb, Co₂P, Zr₂Co, HfCo₂, FeGe, FeSi and Cr₃Si lay about 0.1 to 0.2 eV per atom above measured ones, but those of Pt's alloys with Cr or Fe (CrPt₃, FePt, FePt₃ and Fe₃Pt) lay about as far below."], "structure": {"cell": {"a": 7.932, "c": 4.048}, "sites": [["Y", "1a", 0, 0, 0], ["Y", "3f", 0.5, 0, 0], ["Co", "2d", "1/3", "2/3", 0.5], ["Si", "6m", 0.1723, 0.3446, 0.5]], "relaxed_in": "r²SCAN", "before_relaxation": {"source": "a guess, made by putting other elements into another crystal's structure, and relaxing or resizing it with learned potentials", "space_group": "P6/mmm", "cell": {"a": 7.926, "c": 4.015}, "sites": [["Y", "1a", 0, 0, 0], ["Y", "3f", 0.5, 0, 0], ["Co", "2d", "1/3", "2/3", 0.5], ["Si", "6m", 0.1724, 0.3448, 0.5]]}}, "values": {"formation_energy_eV_per_atom": -0.778, "energy_above_hull_meV_per_atom": 23, "cohesive_energy_eV_per_atom": 5.27, "band_gap_eV": 0.0, "states_at_fermi_level_per_eV_per_atom": 0.47, "unenhanced_sommerfeld_coefficient_mJ_per_K2_per_mol_of_atoms": 1.12, "density_g_per_cm3": 4.83, "volume_Å3_per_atom": 18.38, "magnetic_order": "none", "list_of_orders": [{"order": "no moments", "energy_meV_per_magnetic_atom": 0}, {"order": "spins opposed in all of the Co–Co pairs at 4.58 Å (0.7 μB on Co)", "energy_meV_per_magnetic_atom": 2.7}, {"order": "spins opposed in 2/3 of the Co–Co pairs at 4.58 Å (0.7 μB on Co)", "energy_meV_per_magnetic_atom": 17.6}], "dimensions_of_bonding": 3, "is_polar": false, "nearest_neighbours_Å": {"Co–Si": 2.21, "Y–Si": 3.03}, "neighbours": {"Y1": "12 Si at 3.11 Å", "Y2": "8 Si at 3.03 Å and 4 Co at 3.06 Å", "Co": "3 Si at 2.21 Å and 6 Y at 3.06 Å", "Si": "1 Co at 2.21 Å, 2 Si at 2.37 Å and 6 Y (4 at 3.03 and 2 at 3.11 Å)"}, "shortest_distances_of_other_pairs_Å": {"Y–Y": 3.97}, "lowest_mixture_of_other_formulas": [{"formula": "YCoSi2", "space_group": "P2_1/m", "share_of_atoms": 0.667, "formation_energy_eV_per_atom": -0.752, "structure_is_by_analogy": true}, {"formula": "YSi", "space_group": "Cmcm", "share_of_atoms": 0.333, "formation_energy_eV_per_atom": -0.9, "structure_is_from": "the Materials Project"}], "energy_above_that_mixture_meV_per_atom": 23}, "notes_on_the_results": {"notes": ["The relaxed crystal is itself among the listed phases, one built by analogy.", "This is the lowest state found from ten collinear starts. The list's distances and energies, per Co, are from rougher runs with fewer k-points, on the structure relaxed from parallel spins."]}, "run_times": {"relaxation_and_ground_state": ["The learned potential PET-OMat, first guess at the structure, which DFT may not use (12 atoms): 8 s on 4 vCPUs (AMD EPYC).", "r²SCAN single point, 10 runs (12 atoms): from 13 s (225 k-points, light settings) to 33 s (225 k-points, spin-polarised, light settings) on 4 vCPUs (Intel Xeon), summing to 3.5 min.", "r²SCAN single point, 6 runs (24 atoms, spin-polarised, light settings): from 19 s (5×5×5 k-mesh) to 85 s (162 k-points) on 16 vCPUs (Intel Xeon), summing to 5.0 min.", "r²SCAN relaxation, 3 runs (12 atoms): from 10 s (250 k-points, 6 steps) to 16 s (225 k-points, spin-polarised, 3 steps) on 16 vCPUs (Intel Xeon), summing to 41 s.", "r²SCAN single point with band energies (12 atoms, 250 k-points, bands at 120 k-points): 8 s on 16 vCPUs (Intel Xeon).", "Together these used 1.8 vCPU-hours."]}}